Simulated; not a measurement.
{"formula": "MnSnCl4", "space_group": "Pmn2_1", "property": "magnetic ground state among collinear orders", "method": {"name": "r²SCAN+U+rVV10 (U = 1.7 eV on Mn)", "program": "dft", "known_error": "On oxides and halides with a U in our tests, it told rightly whether a magnet has a net moment or is an antiferromagnet in 158 of 184, missed measured ordered moments by 0.3 μB on average, and gave an order to 10 of 11 that really have none. Its competing phases and elements may have used any of our builds. Put on one zero, their energies agreed within 0.13 meV per atom in nine of ten, but about one magnetic run in fifty ended in another state."}, "notes": ["The moments are spins alone, and a site's is that within a sphere whose radius is about 0.4 of its atom's shortest bond.", "The values with spin–orbit coupling rest on a further run, with no atom moved and the spins started along c. All the others leave it out.", "In our tests on five chlorides and bromides, the gap in r²SCAN with a U was up to 1.5 eV too narrow."], "caution": "Some of these results are doubtful; see the notes after them.", "values": {"magnetic_order": "antiferromagnetic", "kind_of_order_is_decided_in_this_method": true, "net_moment_μB_per_formula_unit": 0.0, "site_moments_μB": {"Mn": [4.37, -4.37]}, "with_spin_orbit": {"sizes_of_spin_moments_μB": {"Mn": 4.37}}, "without_it_on_the_same_k_points": {"sizes_of_spin_moments_μB": {"Mn": 4.37}}, "list_of_orders": [{"order": "the ground state's order (spins opposed in all of the Mn–Mn pairs at 4.98 Å, half at 5.12 Å and all at 7.25 Å)", "energy_meV_per_magnetic_atom": -15.7}, {"order": "spins opposed in all of the Mn–Mn pairs at 4.98 Å, half at 5.12 Å and none at 7.25 Å", "energy_meV_per_magnetic_atom": -15.5}, {"order": "spins opposed in none of the Mn–Mn pairs at 4.98 Å, half at 5.12 Å and all at 7.25 Å", "energy_meV_per_magnetic_atom": -0.7}, {"order": "spins opposed in none of the Mn–Mn pairs at 4.98 Å, none at 5.12 Å and all at 7.25 Å", "energy_meV_per_magnetic_atom": -0.5}, {"order": "parallel spins", "energy_meV_per_magnetic_atom": 0}]}, "structure": {"cell": {"a": 8.739, "b": 7.239, "c": 4.976}, "sites": [["Mn", "2a", 0, 0.0685, 0], ["Sn", "2a", 0, 0.4854, 0.3723], ["Cl", "2a", 0, 0.0684, 0.5059], ["Cl", "2a", 0, 0.7374, -0.0065], ["Cl", "4b", 0.1943, 0.3158, 0.0275]], "relaxed_in": "r²SCAN+U+rVV10 (U = 1.7 eV on Mn)", "starting_structure": "a calculated one from the Alexandria database"}, "ground_state": {"method": "r²SCAN+U+rVV10", "program": "dft", "energy_above_hull_meV_per_atom": 78}, "notes_on_the_results": {"notes": ["By their coarse meshes of k-points, the list's energies can be several meV off.", "The crystal's relaxation moved far from the starting structure.", "Spins are opposed in all of the Mn–Mn pairs at 4.98 Å and in half at 5.13 Å. The spins form (011) layers 1.5 to 2.6 Å apart, two up and two down. The pairs that Cl bridges at over 140° are Mn–Cl–Mn at 4.98 Å (180°), all opposed.", "This is the lowest state found from 13 collinear starts. The list's distances and energies, per Mn, are from rougher runs with fewer k-points, on the structure relaxed from parallel spins. With the two compared states relaxed and with the full k-points, this state lies 16.1 meV per Mn below parallel spins. The list leaves out further states, from −0.5 up."]}}